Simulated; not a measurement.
{"material": "amorphous Y₅₆Hf₂₇Al₁₂Ta₅ oxide", "family": "amorphous high-κ oxides", "design": {"base": "Y", "second": "Hf", "second_percent": 27, "third": "Al", "third_percent": 12, "fourth": "Ta", "fourth_percent": 5, "nitrogen": 0}, "nominal_atomic_percent": {"Al": 4.47, "Hf": 10.06, "O": 62.76, "Ta": 1.86, "Y": 20.86}, "method": "One cell of this glass, which learned potentials quenched from the melt and DFT then relaxed. One cell's values scatter about the glass's. Springs kept the hot anions from pairing. So fast a quench leaves more disorder than a real glass has, and the composition may really crystallise or unmix. VASP then calculated the cells in r²SCAN+rVV10 at one k-point, without spin. A cell counts as relaxed if no force is over 0.15 eV/Å. A learned potential proposes how the ions follow a strain or a field, and directions in which it slides are pinned. That can leave one cell's modulus a fifth too high. The moduli are Voigt's averages, an upper bound. Neighbours are counted within 1.32 times the cation's usual distance to its three nearest anions, and their means are over the cations. The mean bond length averages each kind of bond's median. The formation energy is from the elements' crystals and molecules, whose runs had their own cutoff and k-meshes, with no correction. The electrons' responses are plain r²SCAN's. The spectrum is of independent electrons on a finer mesh, with the empty bands raised by HSE06's shift. Tauc's line is fitted where α is 30,000 to 200,000 per cm, and no gap is given where it ends well below the cells' lowest transitions. The index is at 633 nm, from ε∞ in a finite field, with that spectrum's dispersion.", "check_against_measurements": {"summary": "Against measurements on dense films and bulk glasses of oxides and oxynitrides, this method's mean error, and its root-mean-square error in a change, were: density 1% low and 5% (45 cases); Young's modulus 18% low and 21% (29 cases); index 1% high and 3% (34 cases); dielectric constant κ 3% low and 37% (76 cases); Tauc gap 13% low and 23% (31 cases, and 1 with no value). Over amorphous materials of all sorts, they were 1% high and 2% for 50 bond lengths, and 1% high and 13% for 53 coordination numbers. No formation energy or thermal conductivity was compared.", "properties": {"density": {"bar": "met", "least_change_taken_as_resolved": "12%"}, "Young's modulus": {"bar": "missed, with an error in a change of 21% (23% among films), against a bar of 11% and 64% for predicting no change", "least_change_taken_as_resolved": "26%"}, "refractive index": {"bar": "missed, with an error in a change of 4.1% among films, against a bar of 3.5% and 19% for predicting no change", "least_change_taken_as_resolved": "7%"}, "dielectric constant κ": {"bar": "missed, with an error in a change of 37% (45% among films), against a bar of 15% and 90% for predicting no change", "least_change_taken_as_resolved": "57%"}, "Tauc gap": {"bar": "missed, with an error in a change of 23%, against a bar of 9% and 39% for predicting no change", "least_change_taken_as_resolved": "26%"}, "mean bond length": {"bar": "missed, with an error in a change of 2.7% among films, against a bar of 2% and 22% for predicting no change", "least_change_taken_as_resolved": "4%"}, "mean coordination number": {"bar": "missed, with an error in a change of 13% (15% among films), against a bar of 10% and 69% for predicting no change", "least_change_taken_as_resolved": "17%"}}}, "atoms_in_the_cell": {"Al": 5, "Hf": 10, "O": 64, "Ta": 2, "Y": 21}, "density_g_per_cm3": 6.357, "youngs_modulus_gpa": 117.04, "mean_coordination": 6.237, "mean_bond_length_angstrom": 2.191, "formation_energy_ev_per_atom": -3.712, "static_dielectric_constant": 17.812, "refractive_index": 1.986, "tauc_gap_ev": 5.268, "bulk_modulus_gpa": 116.402, "shear_modulus_gpa": 43.92, "electronic_dielectric_constant": 3.836, "hse06_gap_between_levels_at_gamma_ev": 5.096, "failures": [], "structure_from_the_learned_potential": {"cubic_cell_side_angstrom": 11.079, "positions_angstrom": {"Al": [[9.699, 3.551, 0.066], [3.686, 7.757, 4.768], [0.162, 5.445, 9.844], [5.368, 6.01, 6.734], [6.695, 2.52, 10.922]], "Hf": [[1.76, 2.93, 10.581], [1.716, 5.755, 1.408], [5.329, 2.59, 4.98], [8.913, 6.439, 8.172], [8.191, 9.02, 1.709], [3.012, 4.805, 4.262], [9.617, 0.587, 10.646], [8.959, 5.979, 2.29], [4.392, 0.918, 8.663], [6.474, 8.565, 7.551]], "O": [[1.552, 6.356, 10.482], [5.697, 10.384, 8.309], [0.991, 10.203, 5.868], [9.801, 2.72, 4.563], [6.83, 5.694, 1.792], [6.788, 9.934, 6.006], [6.193, 4.428, 5.961], [6.471, 8.422, 0.972], [10.121, 1.397, 1.742], [8.103, 10.569, 0.278], [6.993, 8.382, 9.474], [0.067, 10.457, 0.226], [4.518, 0.943, 3.942], [2.953, 4.236, 0.344], [2.089, 10.287, 2.81], [3.133, 2.46, 9.203], [0.638, 9.912, 8.482], [6.98, 5.883, 8.36], [8.958, 7.376, 0.756], [3.672, 9.402, 5.392], [9.236, 4.095, 1.66], [1.033, 4.207, 8.807], [1.835, 7.865, 1.411], [7.221, 1.769, 4.988], [9.424, 0.515, 8.587], [4.182, 0.213, 10.505], [4.718, 6.531, 11.003], [4.285, 4.878, 7.805], [3.083, 0.412, 7.235], [4.929, 8.013, 3.523], [4.727, 7.558, 7.633], [1.624, 4.674, 5.754], [1.934, 7.267, 7.627], [6.637, 7.174, 5.908], [8.133, 2.843, 7.534], [9.782, 5.174, 6.923], [1.788, 4.185, 2.847], [11.02, 6.203, 2.486], [2.09, 7.075, 4.479], [10.497, 7.813, 5.028], [1.819, 1.478, 0.967], [0.82, 1.294, 3.622], [3.289, 2.861, 5.249], [8.338, 5.327, 4.066], [8.07, 7.693, 3.251], [7.675, 10.263, 3.327], [9.379, 10.882, 5.944], [4.296, 6.163, 5.292], [6.258, 1.675, 9.423], [10.542, 6.986, 9.195], [5.594, 2.301, 1.174], [4.913, 10.159, 1.783], [4.948, 4.061, 3.582], [10.82, 2.266, 10.221], [3.544, 5.978, 2.396], [8.428, 2.289, 10.899], [0.344, 4.352, 0.356], [9.519, 4.681, 9.725], [0.526, 1.676, 7.118], [5.332, 2.005, 7.014], [8.608, 8.171, 7.325], [6.346, 4.204, 10.502], [3.012, 8.681, 9.741], [10.352, 9.994, 2.786]], "Ta": [[0.641, 0.186, 2.027], [10.94, 10.986, 7.145]], "Y": [[4.961, 4.515, 1.269], [0.668, 8.282, 3.33], [5.585, 10.092, 4.015], [9.089, 0.772, 3.905], [10.165, 3.011, 8.206], [0.936, 8.536, 10.285], [3.979, 0.902, 1.533], [8.376, 3.895, 5.569], [6.21, 3.739, 8.31], [2.552, 3.376, 7.252], [3.41, 6.498, 9.199], [2.763, 9.257, 7.536], [10.951, 3.262, 2.901], [6.068, 10.076, 10.589], [6.877, 6.571, 10.767], [6.263, 6.136, 3.937], [4.119, 8.074, 1.443], [7.384, 0.737, 7.156], [2.513, 0.459, 4.966], [0.598, 6.475, 6.225], [8.554, 8.669, 5.161]]}}, "structure_relaxed_by_dft": {"cubic_cell_side_angstrom": 11.055, "positions_angstrom": {"Al": [[9.661, 3.554, 0.05], [3.677, 7.771, 4.768], [0.17, 5.443, 9.821], [5.347, 5.975, 6.711], [6.678, 2.46, 10.877]], "Hf": [[1.744, 2.924, 10.553], [1.704, 5.732, 1.426], [5.329, 2.59, 4.968], [8.91, 6.4, 8.155], [8.187, 9.022, 1.688], [3.012, 4.801, 4.27], [9.586, 0.582, 10.631], [8.929, 5.966, 2.289], [4.367, 0.956, 8.633], [6.446, 8.52, 7.538]], "O": [[1.564, 6.323, 10.475], [5.333, 10.193, 8.282], [0.94, 10.191, 5.778], [9.779, 2.738, 4.517], [6.825, 5.68, 1.77], [6.766, 9.932, 6.045], [6.165, 4.408, 5.942], [6.446, 8.402, 0.971], [10.075, 1.359, 1.676], [8.046, 10.554, 0.248], [6.969, 8.398, 9.455], [0.076, 10.414, 0.177], [4.504, 0.945, 3.929], [2.937, 4.204, 0.376], [2.098, 10.264, 2.768], [3.127, 2.497, 9.179], [0.773, 9.954, 8.47], [6.957, 5.875, 8.323], [8.948, 7.359, 0.739], [3.697, 9.402, 5.43], [9.192, 4.078, 1.645], [1.031, 4.211, 8.79], [1.783, 7.83, 1.425], [7.219, 1.769, 4.969], [9.45, 0.524, 8.549], [4.116, 0.305, 10.496], [4.724, 6.451, 11.004], [4.276, 4.837, 7.777], [3.021, 0.5, 7.196], [4.889, 8.03, 3.499], [4.712, 7.488, 7.63], [1.658, 4.741, 5.802], [1.982, 7.397, 7.765], [6.611, 7.166, 5.888], [8.122, 2.852, 7.506], [9.782, 5.151, 6.9], [1.779, 4.162, 2.872], [10.989, 6.151, 2.513], [2.077, 7.106, 4.518], [10.464, 7.77, 5.069], [1.778, 1.489, 0.973], [0.721, 1.222, 3.608], [3.283, 2.868, 5.218], [8.281, 5.348, 4.063], [8.064, 7.694, 3.231], [7.668, 10.249, 3.317], [9.366, 10.871, 5.954], [4.286, 6.166, 5.269], [6.279, 1.556, 9.38], [10.587, 6.97, 9.091], [5.604, 2.262, 1.174], [4.892, 10.153, 1.748], [4.951, 4.057, 3.565], [10.797, 2.274, 10.196], [3.525, 5.971, 2.41], [8.409, 2.297, 10.815], [0.332, 4.342, 0.359], [9.489, 4.72, 9.71], [0.541, 1.715, 7.072], [5.345, 1.978, 6.992], [8.576, 8.141, 7.327], [6.311, 4.143, 10.454], [3.186, 8.626, 9.951], [10.293, 9.916, 2.705]], "Ta": [[0.631, 0.139, 1.975], [10.977, 10.974, 7.138]], "Y": [[4.961, 4.486, 1.265], [0.627, 8.237, 3.345], [5.579, 10.082, 3.987], [9.119, 0.755, 3.901], [10.148, 3.012, 8.181], [1.021, 8.514, 10.22], [3.942, 0.924, 1.554], [8.368, 3.902, 5.536], [6.196, 3.724, 8.278], [2.489, 3.303, 7.212], [3.434, 6.414, 9.214], [3.037, 9.284, 7.644], [10.928, 3.229, 2.838], [5.943, 10.043, 10.579], [6.877, 6.568, 10.748], [6.227, 6.156, 3.899], [4.061, 8.065, 1.384], [7.434, 0.755, 7.111], [2.487, 0.45, 4.95], [0.658, 6.554, 6.33], [8.535, 8.646, 5.17]]}}, "run_times": ["melt and quench on the learned potential PET-MAD-S 1.6 (with VASP's single points, to correct its pressure), 6 runs (97 to 104 atoms): 6,621 to 14,357 s each on 4 vCPUs (AMD EPYC).", "r²SCAN+rVV10 relaxation in VASP, 6 runs (97 to 104 atoms): 235 to 713 s each on 16 vCPUs (AMD EPYC, Intel Xeon).", "r²SCAN response to a field in VASP, 4 runs (97 to 102 atoms): 1,579 to 2,230 s each on 16 vCPUs (AMD EPYC, Intel Xeon).", "r²SCAN+rVV10 force constants in VASP, 4 runs (97 to 102 atoms): 357 to 1,677 s each on 16 vCPUs (AMD EPYC, Intel Xeon).", "r²SCAN+rVV10 elastic constants in VASP, 6 runs (97 to 104 atoms): 895 to 1,489 s each on 16 vCPUs (AMD EPYC, Intel Xeon).", "HSE06 levels in VASP, 4 runs (97 to 102 atoms): 159 to 689 s each on 16 vCPUs (AMD EPYC, Intel Xeon).", "r²SCAN optical spectrum in VASP, 4 runs (97 to 102 atoms): 713 to 839 s each on 16 vCPUs (Intel Xeon)."]}